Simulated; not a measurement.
{"formula": "BaRhPtIn2", "space_group": "P4/nmm", "property": "orbital make-up of the electronic states", "method": {"name": "r²SCAN, with Löwdin's projections of the states", "program": "our DFT code", "known_error": "In our tests on 61 crystals, our DFT code and VASP agreed within 0.05 eV on a centre and 1 point on a share nine times in ten, but another choice of orbitals often changes a share by 10 to 60% of itself, and typically moves a centre by 0.1 eV, or by 0.3 for an early metal's d and 0.7 for a metal's p."}, "notes": ["Our DFT code projects the states on free atoms' orbitals, made orthogonal by Löwdin's method, and our own script averages over energy, so counts and shares are approximate.", "A shell's centre is the mean energy of the middle 80% of its filled states, over all its element's atoms, and its marks are the means around their 10% and 90% points. Its count includes its share of the bonds, so a formally empty shell has one too.", "Energies are from the Fermi level, and states are counted down to −12 eV, or −17 for Ba 5p, In 5s and In 5p. A shell may have gaps between its marks, so its centre is a mean and needn't be a level. Weight in a distant band can pull a mark far out, and the centre too.", "Densities of states are of both spins, and are converged to about 5%, except beside narrow peaks and in dips. Those at the Fermi level are averaged over about 0.1 eV, so beside a steep edge they take in its tail.", "The rest of the states lies in shells that aren't named, such as most elements' outer s, or in no orbital, as between the atoms. Most metals' empty p shells aren't projected on, so their neighbours' counts and shares take in part of that weight.", "The empty d shell of Ba is projected on for the shares, and not for the counts.", "The d shell of Ba is wide enough to take in part of the neighbours' states, so its weight at the Fermi level can be too high.", "These states are calculated without spin–orbit coupling, which would split Ba 5p, In 5p and Pt 5d."], "values": {"filled_shells": {"Ba 5p": {"electrons_per_atom": 5.9, "centre_eV": -13.4, "lower_mark_eV": -13.5, "upper_mark_eV": -12.7}, "Rh 4d": {"electrons_per_atom": 8.6, "centre_eV": -1.81, "lower_mark_eV": -3.1, "upper_mark_eV": -1.0}, "Pt 5d": {"electrons_per_atom": 9.2, "centre_eV": -3.0, "lower_mark_eV": -4.1, "upper_mark_eV": -2.0}, "In 5s": {"electrons_per_atom": 1.3, "centre_eV": -5.61, "lower_mark_eV": -7.6, "upper_mark_eV": -1.4}, "In 5p": {"electrons_per_atom": 2.1, "centre_eV": -2.79, "lower_mark_eV": -7.0, "upper_mark_eV": -0.4}}, "states_at_the_fermi_level_per_eV_per_atom": 0.45, "mean_states_per_eV_per_atom_in_ranges_from_the_fermi_level": {"−1.5 to 0 eV": 0.75, "−0.3 to 0 eV": 0.49, "0 to 0.3 eV": 0.46, "0 to 1.5 eV": 0.52}, "shares_at_the_fermi_level_percent": {"In 5p": 43, "Ba 5d": 17, "Rh 4d": 13, "Pt 5d": 11, "In 5s": 7, "the rest": 9}, "states_at_the_fermi_level_per_eV_per_atom_of_its_element": {"Ba 5d": 0.39, "Rh 4d": 0.29, "Pt 5d": 0.25, "In 5s": 0.073, "In 5p": 0.48}}, "structure": {"origin_choice": 2, "cell": {"a": 4.697, "c": 10.872}, "sites": [["Ba", "2c", 0.25, 0.25, 0.2331], ["Rh", "2a", 0.75, 0.25, 0], ["Pt", "2c", 0.25, 0.25, 0.6312], ["In", "2b", 0.75, 0.25, 0.5], ["In", "2c", 0.25, 0.25, 0.8835]], "relaxed_in": "r²SCAN", "starting_structure": "a calculated one from the Open Quantum Materials Database"}, "ground_state": {"method": "r²SCAN", "program": "our DFT code", "energy_above_hull_meV_per_atom": 27, "magnetic_order": "none"}, "notes_on_the_results": {"notes": ["Within 1.5 eV of the Fermi level the density of states, per eV and atom and averaged over about 0.1 eV, is highest (1.63) at −1.35 eV. It stays above half of that from −2.33 to −1.02 eV, which reaches beyond those 1.5 eV. Within 1.5 eV of the Fermi level it is lowest (0.38) at −0.70 eV."]}, "run_times": {"this_property": ["Our DFT code, r²SCAN single point with density of states, 2 runs (10 atoms, 256 k-points, 1,176-point k-mesh for the density of states): 22 to 24 s each on 16 vCPUs (AMD EPYC).", "Of these, the runs added for the analysis of the shells (methods run: r²SCAN) used 5.9 vCPU-minutes.", "Of these, the runs added for the analysis of the Fermi level (methods run: r²SCAN) used 6.4 vCPU-minutes.", "A calculation may also rest on runs that weren't added for it."]}}